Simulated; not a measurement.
{"formula": "FeCoPt6", "space_group": "P4/mmm", "property": "plasma frequency and Fermi velocity", "method": {"name": "r²SCAN", "program": "The DFT code and BoltzTraP2 26.3.1", "known_error": "In our tests on 28 metals, its plasma frequencies missed the measured ones by 13% in the median and were mostly too high, most of all in the magnets Fe and FeSn, at 1.7 and 2.6 times the measured."}, "notes": ["BoltzTraP2 interpolated the bands from 400 irreducible k-points. The sums over the Fermi surface are at 300 K, without spin–orbit coupling, averaged over magnetic domains. The plasma frequency is Drude's, unscreened. All electrons are taken to have one mean free path λ, which isn't calculated. Correlations that make electrons heavier are left out.", "These are the figures of the magnetic order that is given, and can change much with that order.", "The remaining notes are on the crystal's structure and ground state.", "r²SCAN puts the magnetic metals Cr, Fe and Co too low in energy beside many of their compounds, so one that has been made can seem unstable, most of all where that element is among its competing phases.", "r²SCAN can give a metal moments that are too large, or that the real one lacks, and can choose the wrong order."], "caution": "The crystal's structure or ground state is in some doubt; see the notes after the results.", "structure": {"cell": {"a": 3.872, "c": 7.765}, "sites": [["Fe", "1a", 0, 0, 0], ["Co", "1b", 0, 0, 0.5], ["Pt", "1c", 0.5, 0.5, 0], ["Pt", "1d", 0.5, 0.5, 0.5], ["Pt", "4i", 0, 0.5, 0.2497]], "relaxed_in": "r²SCAN", "starting_structure": "a calculated one from the Alexandria database"}, "values": {"plasma_frequency_eV": 4.33, "rms_fermi_velocity_1e5_m_per_s": 3.55, "resistivity_times_mean_free_path_1e-16_ohm_m2": 10.3, "lowest_plasma_frequency_eV": 4.3, "highest_plasma_frequency_eV": 4.39, "resistivity_times_mean_free_path_along_best_axis_1e-16_ohm_m2": 9.9, "resistivity_times_mean_free_path_along_worst_axis_1e-16_ohm_m2": 10.5}, "ground_state": {"method": "r²SCAN", "program": "dft", "energy_above_hull_meV_per_atom": 2, "magnetic_order": "antiferromagnetic"}, "notes_on_the_results": {"notes": ["The plasma frequency is 4.30 eV in the ab plane and 4.39 along c, with a root mean square of 4.33. On their own k-mesh, these sums have 0.83 states per eV and atom at the Fermi level.", "The resistivity times λ is 10.5 × 10⁻¹⁶ Ω m² in the ab plane and 9.90 along c, with a harmonic mean of 10.3.", "The remaining notes are on the crystal's structure and ground state.", "In its magnetic order, a distortion strains the crystal by up to 0.2% and shifts atoms by up to 0.02 Å, which is averaged out in the structure that is given."]}, "run_times": {"this_property": ["r²SCAN single point with band energies, 6 runs (16 atoms, 400 k-points, spin-polarised): from 45 s (bands at 63 k-points) to 1.7 min (bands at 320 k-points) on 16 vCPUs (AMD EPYC), summing to 7.1 min.", "BoltzTraP2, band interpolation and Boltzmann transport, 3 runs (16 atoms, 18 bands): from 3 s (63 irreducible k-points) to 7 s (400 irreducible k-points) on 4 vCPUs (AMD EPYC), summing to 15 s.", "Together these used 1.9 vCPU-hours."]}}